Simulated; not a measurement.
{"formula": "Mg5Pd10Si16", "space_group": "F-43m", "property": "optical response and colour of a metal", "method": {"name": "r²SCAN", "program": "dft", "known_error": "In our tests on 21 metals, its reflectance near 633 nm missed the measured one by 4 percentage points in the median, but by 19 to 28 in copper, TiN and AuAl₂, and in an earlier test by 38 in VN."}, "notes": ["The spectrum is that of independent particles, without local fields or spin–orbit coupling. The free electrons' damping isn't calculated, but taken as 0.1 eV. The transitions between bands are smeared by 0.1 eV, and their lifetimes, which would smooth peaks and dips, are left out.", "A reflectance is a flat surface's at normal incidence, and the colour is that of its mirror reflection in daylight. They and ε are means over polarisations. The film is free-standing and has that mean ε, and the sunlight is AM1.5G. The sphere is far smaller than the wavelength, and a value for a range is a mean over photon energy."], "caution": "Some of these results are doubtful; see the notes after them.", "structure": {"cell": {"a": 12.579}, "sites": [["Mg", "4a", 0, 0, 0], ["Mg", "16e", 0.3464, 0.3464, 0.3464], ["Pd", "16e", 0.1271, 0.1271, 0.1271], ["Pd", "24f", 0.2637, 0, 0], ["Si", "16e", 0.5717, 0.5717, 0.5717], ["Si", "48h", 0.1838, 0.1838, 0.955]], "relaxed_in": "r²SCAN", "starting_structure": "a measured one from the Crystallography Open Database"}, "values": {"unscreened_plasma_energy_of_free_electrons_eV": null, "lowest_plasmon_eV": null, "interband_onset_eV": null, "reflectance_percent": {"450 nm": 51, "550 nm": 52, "633 nm": 50, "650 nm": 50}, "permittivity_at_633_nm": {"ε1": 11, "ε2": 22}, "interband_ε2": {"0.5 eV": 36, "0.75 eV": 12, "1 eV": 15, "1.25 eV": 21, "1.5 eV": 23, "2 eV": 22, "3 eV": 18, "5 eV": 9.7}, "colour_CIELAB": {"L*": 77, "a*": -2, "b*": 1, "C*": 2}, "sunlight_absorbed_by_an_opaque_piece_percent": 50, "daylight_through_a_10_nm_film_percent": 19, "absorption_of_a_small_sphere_in_water_um2_per_um3": {"400 to 700 nm": 10, "700 to 1350 nm": 3.4}, "mean_interband_ε2_from_800_to_2500_nm": 19}, "ground_state": {"method": "r²SCAN", "program": "dft", "energy_above_hull_meV_per_atom": 3, "magnetic_order": "none"}, "notes_on_the_results": {"notes": ["In this method it is a semimetal, whose few free carriers depend on how the Fermi level is smeared. Their plasma energy comes out about 1.3 eV, which is too rough to count as a value, and the plasmon gets none either.", "Up to 8 eV, the mean ε₂ of the transitions between bands has a local peak of 24 at 2.3 eV. It is already over 1 at 0.3 eV, the lowest energy that is looked at, so no onset is given.", "The absorption of a small sphere of it in water has no strong, clear peak between 0.5 and 5 eV, but rises to 55 μm² per μm³ by 5 eV. The sphere's plasmon needs ε₁ near −3.5 and a small ε₂."]}, "run_times": {"this_property": ["r²SCAN single point with independent-particle optics (31 atoms, 5×5×5 k-mesh, 199 empty bands): 17 min on 16 vCPUs (AMD EPYC)."]}}